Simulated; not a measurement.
{"formula": "ZnBeTe2", "space_group": "Pmn2_1", "property": "relaxed structure and formation energy", "method": {"name": "r²SCAN+rVV10", "program": "dft", "known_error": "On compounds with a large volume per atom in our tests, it missed measured formation enthalpies by 0.06 eV per atom and volumes by 1.7% on average. Its competing phases and elements may have used any of our builds. Put on one zero, their energies agreed within 0.13 meV per atom in nine of ten, but about one magnetic run in fifty ended in another state."}, "notes": ["A learned potential took the relaxation's first steps, and DFT finished it. No distortion of lower symmetry was looked for, except any that an order of spins or orbitals brings, so the crystal may be unstable against one.", "The values with spin–orbit coupling rest on a further run, with no atom moved. All the others leave it out.", "The hull is built from a list of measured and predicted phases of these elements, in the same method. Most of those were relaxed by a learned potential and then loosely by DFT, which in a few left the potential's cell as it was.", "A label such as Te1 counts that element's sites, in the structure's order.", "The formation energy is relative to hcp Zn, hcp Be and trigonal Te.", "Our list of phases has no other structure of this formula, so none was compared.", "The gap in r²SCAN+rVV10 is typically 20 to 30% too narrow, by our tests.", "With spin–orbit coupling a gap in r²SCAN+rVV10 is usually too narrow, so it needn't be nearer the real one than the gap without."], "values": {"formation_energy_eV_per_atom": -0.485, "energy_above_hull_meV_per_atom": 13, "cohesive_energy_eV_per_atom": 3.13, "band_gap_eV": 2.2, "gap_is_direct": true, "least_direct_gap_eV": 2.2, "density_g_per_cm3": 5.45, "volume_Å3_per_atom": 25.12, "magnetic_order": "none", "formation_energy_with_spin_orbit_eV_per_atom": -0.475, "band_gap_with_spin_orbit_eV": 1.95, "least_direct_gap_with_spin_orbit_eV": 1.95, "dimensions_of_bonding": 3, "is_polar": true, "nearest_neighbours_Å": {"Be–Te": 2.44, "Zn–Te": 2.61}, "neighbours": {"Zn": "4 Te (2 at 2.61, 1 at 2.62 and 1 at 2.63 Å) [ZnTe₄ tetrahedron, angles 105 to 113°]", "Be": "4 Te (1 at 2.44, 1 at 2.45 and 2 at 2.48 Å) [BeTe₄ tetrahedron]", "Te1": "3 Be (1 at 2.45 and 2 at 2.48 Å) and 1 Zn at 2.63 Å", "Te2": "1 Be at 2.44 Å and 3 Zn (2 at 2.61 and 1 at 2.62 Å)"}, "lowest_mixture_of_other_formulas": [{"formula": "BeTe", "space_group": "F-43m", "share_of_atoms": 0.5, "formation_energy_eV_per_atom": -0.461, "structure_is_from": "the Materials Project"}, {"formula": "ZnTe", "space_group": "F-43m", "share_of_atoms": 0.5, "formation_energy_eV_per_atom": -0.534, "structure_is_from": "the Materials Project"}], "energy_above_that_mixture_meV_per_atom": 13}, "structure": {"cell": {"a": 4.134, "b": 8.298, "c": 5.859}, "sites": [["Zn", "2a", 0, 0.1342, 0], ["Be", "2a", 0, 0.6169, 0.0014], ["Te", "2a", 0, 0.3887, 0.2672], ["Te", "2a", 0, 0.8625, 0.229]], "relaxed_in": "r²SCAN+rVV10", "before_relaxation": {"source": "a calculated one from the Alexandria database", "space_group": "Pmn2_1", "cell": {"a": 4.175, "b": 8.391, "c": 5.92}, "sites": [["Zn", "2a", 0, 0.135, 0], ["Be", "2a", 0, 0.6157, 0.0022], ["Te", "2a", 0, 0.3903, 0.2694], ["Te", "2a", 0, 0.8609, 0.2267]]}}, "notes_on_the_results": {"notes": ["Through its 4 Te, Zn shares corners with 6 Zn (Zn–Te–Zn 105 to 108°) and 6 Be. Through its 4 Te, Be shares corners with 6 Zn and 6 Be (Be–Te–Be 111 to 113°).", "No moments survive from a start with parallel spins.", "The band gap is direct, at Γ."]}, "run_times": {"relaxation_and_ground_state": ["The learned potential PET-MAD, first guess at the structure, which DFT may not use (8 atoms): 12 s on 4 vCPUs (Intel Xeon).", "r²SCAN+rVV10 single point, 3 runs (8 atoms): from 7 s (36 k-points) to 16 s (210 k-points) on 4 vCPUs (AMD EPYC), summing to 38 s.", "r²SCAN+rVV10 relaxation (8 atoms, 48 k-points, 5 steps): 14 s on 4 vCPUs (AMD EPYC).", "r²SCAN+rVV10 single point with band energies, 2 runs (8 atoms, 48 k-points): 8 s (bands at 18 k-points) and 22 s (bands at 87 k-points) on 4 vCPUs (AMD EPYC).", "r²SCAN+rVV10+SOC single point with band energies, 2 runs (8 atoms, 36 k-points): 6 s (bands at 12 k-points) and 10 s (with a search for the band edges over many further k-points) on 16 vCPUs (AMD EPYC).", "Together these used 11 vCPU-minutes."]}}